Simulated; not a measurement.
{"material": "amorphous Si₅₈Al₃₆B₆ oxide", "family": "silicate glasses and oxynitrides", "design": {"base": "Si", "second": "Al", "second_percent": 36, "third": "B", "third_percent": 6, "fourth": null, "fourth_percent": 0, "nitrogen": 0}, "nominal_atomic_percent": {"Al": 12.9, "B": 2.15, "O": 64.16, "Si": 20.79}, "method": "One cell of this glass, which learned potentials quenched from the melt and DFT then relaxed. One cell's values scatter about the glass's. Springs kept the hot anions from pairing. So fast a quench leaves more disorder than a real glass has, and the composition may really crystallise or unmix. VASP then calculated the cells in r²SCAN+rVV10 at one k-point, without spin. A cell counts as relaxed if no force is over 0.15 eV/Å. A learned potential proposes how the ions follow a strain or a field, and directions in which it slides are pinned. That can leave one cell's modulus a fifth too high. The moduli are Voigt's averages, an upper bound. Neighbours are counted within 1.32 times the cation's usual distance to its three nearest anions, and their means are over the cations. The mean bond length averages each kind of bond's median. The formation energy is from the elements' crystals and molecules, whose runs had their own cutoff and k-meshes, with no correction. The electrons' responses are plain r²SCAN's. The spectrum is of independent electrons on a finer mesh, with the empty bands raised by HSE06's shift. Tauc's line is fitted where α is 30,000 to 200,000 per cm, and no gap is given where it ends well below the cells' lowest transitions. The index is at 633 nm, from ε∞ in a finite field, with that spectrum's dispersion.", "check_against_measurements": {"summary": "Against measurements on dense films and bulk glasses of oxides and oxynitrides, this method's mean error, and its root-mean-square error in a change, were: density 1% low and 5% (45 cases); Young's modulus 18% low and 21% (29 cases); index 1% high and 3% (34 cases); dielectric constant κ 3% low and 37% (76 cases); Tauc gap 13% low and 23% (31 cases, and 1 with no value). Over amorphous materials of all sorts, they were 1% high and 2% for 50 bond lengths, and 1% high and 13% for 53 coordination numbers. No formation energy or thermal conductivity was compared.", "properties": {"density": {"bar": "met", "least_change_taken_as_resolved": "12%"}, "Young's modulus": {"bar": "missed, with an error in a change of 21% (23% among films), against a bar of 11% and 64% for predicting no change", "least_change_taken_as_resolved": "26%"}, "refractive index": {"bar": "missed, with an error in a change of 4.1% among films, against a bar of 3.5% and 19% for predicting no change", "least_change_taken_as_resolved": "7%"}, "dielectric constant κ": {"bar": "missed, with an error in a change of 37% (45% among films), against a bar of 15% and 90% for predicting no change", "least_change_taken_as_resolved": "57%"}, "Tauc gap": {"bar": "missed, with an error in a change of 23%, against a bar of 9% and 39% for predicting no change", "least_change_taken_as_resolved": "26%"}, "mean bond length": {"bar": "missed, with an error in a change of 2.7% among films, against a bar of 2% and 22% for predicting no change", "least_change_taken_as_resolved": "4%"}, "mean coordination number": {"bar": "missed, with an error in a change of 13% (15% among films), against a bar of 10% and 69% for predicting no change", "least_change_taken_as_resolved": "17%"}}}, "atoms_in_the_cell": {"Al": 14, "B": 2, "O": 66, "Si": 21}, "density_g_per_cm3": 2.435, "youngs_modulus_gpa": 77.36, "mean_coordination": 4.081, "mean_bond_length_angstrom": 1.681, "formation_energy_ev_per_atom": -3.019, "bulk_modulus_gpa": 64.763, "shear_modulus_gpa": 29.733, "failures": [], "structure_from_the_learned_potential": {"cubic_cell_side_angstrom": 11.203, "positions_angstrom": {"Al": [[3.275, 3.795, 0.013], [9.863, 11.146, 2.717], [11.08, 6.906, 4.401], [10.317, 5.845, 8.425], [5.741, 4.618, 10.078], [10.813, 4.13, 6.322], [7.312, 7.776, 10.889], [6.017, 0.733, 8.17], [7.186, 0.135, 0.248], [1.588, 4.964, 4.079], [5.596, 9.268, 1.291], [0.724, 8.482, 7.174], [0.146, 1.903, 4.023], [0.326, 10.05, 5.276]], "B": [[1.783, 3.065, 2.495], [10.349, 10.861, 7.924]], "O": [[6.918, 5.353, 7.21], [9.055, 2.585, 9.434], [1.498, 6.672, 3.52], [7.417, 1.498, 7.519], [11.073, 0.062, 4.16], [5.733, 4.359, 3.716], [8.057, 4.52, 4.919], [2.269, 8.269, 7.856], [0.011, 10.195, 7.058], [7.691, 7.865, 3.656], [5.861, 10.306, 7.718], [4.584, 1.659, 7.948], [4.351, 5.288, 11.107], [11.117, 8.266, 5.51], [7.75, 5.504, 2.515], [0.349, 5.399, 5.268], [8.527, 10.376, 3.392], [1.187, 8.597, 1.869], [2.629, 3.313, 1.525], [8.487, 0.962, 1.043], [10.104, 1.775, 2.722], [6.937, 9.606, 0.129], [2.183, 5.89, 8.672], [1.975, 9.631, 5.562], [0.04, 2.71, 5.493], [7.033, 9.75, 5.381], [4.485, 6.723, 7.724], [9.964, 6.818, 3.146], [0.777, 3.834, 2.985], [6.37, 6.435, 9.566], [10.62, 10.418, 1.395], [6.643, 7.903, 7.173], [9.055, 3.379, 6.955], [0.296, 4.475, 7.969], [3.571, 11.092, 4.307], [3.167, 4.437, 4.335], [7.261, 4.079, 10.643], [3.17, 6.862, 1.48], [5.022, 4.189, 8.558], [9.988, 0.924, 7.628], [4.894, 3.355, 5.983], [7.792, 2.944, 2.762], [6.368, 0.889, 9.948], [9.534, 5.676, 6.815], [5.712, 0.703, 1.056], [3.584, 7.578, 10.076], [3.283, 8.568, 3.53], [3.73, 0.514, 10.492], [5.992, 9.664, 2.904], [2.026, 3.712, 10.028], [10.776, 7.619, 8.361], [9.558, 5.177, 9.794], [1.612, 10.34, 11.15], [4.566, 9.041, 5.782], [8.362, 7.465, 1.045], [4.381, 2.194, 3.583], [4.767, 2.909, 10.891], [2.722, 3.539, 7.449], [3.961, 9.468, 0.78], [3.077, 0.458, 1.774], [5.642, 7.524, 0.649], [10.965, 8.516, 10.803], [1.849, 1.867, 3.323], [9.456, 3.44, 0.671], [8.529, 8.028, 9.632], [9.947, 10.166, 9.022]], "Si": [[8.203, 4.773, 6.486], [4.186, 6.912, 0.217], [7.315, 4.323, 3.47], [0.466, 9.473, 0.704], [6.008, 9.27, 6.531], [4.516, 3.583, 4.433], [4.34, 3.17, 7.51], [8.902, 2.368, 1.736], [8.826, 3.882, 10.425], [3.168, 7.156, 8.563], [5.07, 1.329, 10.912], [8.827, 2.034, 7.94], [7.302, 9.435, 3.81], [2.335, 7.719, 2.554], [9.984, 8.604, 9.534], [3.343, 1.031, 3.228], [8.471, 6.96, 2.548], [6.098, 6.6, 7.946], [3.402, 9.561, 4.816], [3.09, 10.755, 0.429], [1.864, 4.32, 8.566]]}}, "structure_relaxed_by_dft": {"cubic_cell_side_angstrom": 11.172, "positions_angstrom": {"Al": [[3.257, 3.784, 0.014], [9.834, 11.125, 2.703], [11.036, 6.886, 4.397], [10.288, 5.843, 8.403], [5.715, 4.587, 10.065], [10.784, 4.111, 6.308], [7.286, 7.751, 10.846], [5.999, 0.727, 8.147], [7.166, 0.133, 0.243], [1.577, 4.955, 4.071], [5.584, 9.232, 1.287], [0.731, 8.468, 7.142], [0.145, 1.895, 4.015], [0.317, 10.026, 5.259]], "B": [[1.781, 3.046, 2.49], [10.336, 10.844, 7.914]], "O": [[6.897, 5.319, 7.198], [9.032, 2.593, 9.408], [1.488, 6.657, 3.522], [7.391, 1.5, 7.494], [11.042, 0.06, 4.134], [5.713, 4.369, 3.697], [8.045, 4.523, 4.889], [2.271, 8.25, 7.826], [0.015, 10.173, 7.04], [7.676, 7.839, 3.653], [5.848, 10.262, 7.72], [4.564, 1.648, 7.926], [4.325, 5.273, 11.07], [11.067, 8.248, 5.493], [7.729, 5.495, 2.484], [0.338, 5.38, 5.256], [8.503, 10.35, 3.376], [1.176, 8.595, 1.884], [2.632, 3.29, 1.525], [8.462, 0.966, 1.031], [10.076, 1.777, 2.716], [6.909, 9.577, 0.118], [2.177, 5.869, 8.674], [1.963, 9.588, 5.54], [0.053, 2.692, 5.491], [7.016, 9.732, 5.374], [4.469, 6.689, 7.695], [9.948, 6.799, 3.117], [0.774, 3.819, 2.981], [6.348, 6.416, 9.552], [10.576, 10.4, 1.371], [6.633, 7.864, 7.15], [9.032, 3.378, 6.928], [0.288, 4.466, 7.95], [3.586, 11.055, 4.308], [3.153, 4.426, 4.329], [7.238, 4.067, 10.631], [3.137, 6.838, 1.469], [5.01, 4.176, 8.536], [9.969, 0.936, 7.619], [4.895, 3.349, 5.966], [7.759, 2.935, 2.75], [6.354, 0.884, 9.918], [9.51, 5.678, 6.795], [5.694, 0.701, 1.059], [3.588, 7.571, 10.045], [3.292, 8.537, 3.518], [3.716, 0.522, 10.462], [5.971, 9.632, 2.9], [2.007, 3.674, 10.005], [10.758, 7.607, 8.332], [9.528, 5.185, 9.775], [1.604, 10.302, 11.105], [4.558, 8.998, 5.778], [8.346, 7.466, 1.03], [4.376, 2.188, 3.571], [4.762, 2.912, 10.857], [2.712, 3.533, 7.424], [3.954, 9.434, 0.768], [3.057, 0.436, 1.776], [5.628, 7.491, 0.664], [10.935, 8.467, 10.778], [1.846, 1.846, 3.324], [9.447, 3.445, 0.675], [8.497, 8.006, 9.585], [9.927, 10.145, 9.01]], "Si": [[8.184, 4.772, 6.457], [4.169, 6.895, 0.219], [7.292, 4.321, 3.447], [0.456, 9.445, 0.699], [5.999, 9.234, 6.523], [4.507, 3.581, 4.419], [4.327, 3.161, 7.486], [8.88, 2.369, 1.73], [8.806, 3.884, 10.403], [3.159, 7.136, 8.539], [5.058, 1.331, 10.882], [8.805, 2.037, 7.915], [7.282, 9.411, 3.805], [2.321, 7.7, 2.555], [9.957, 8.577, 9.504], [3.341, 1.018, 3.224], [8.454, 6.947, 2.528], [6.08, 6.565, 7.928], [3.4, 9.524, 4.81], [3.079, 10.718, 0.421], [1.849, 4.303, 8.548]]}}, "run_times": ["melt and quench on the learned potential PET-MAD-S 1.6 (with VASP's single points, to correct its pressure), 5 runs (98 to 103 atoms): 2,875 to 6,053 s each on 4 vCPUs (AMD EPYC, Intel Xeon).", "r²SCAN+rVV10 relaxation in VASP, 6 runs (98 to 103 atoms): 141 to 399 s each on 16 vCPUs (AMD EPYC, Intel Xeon).", "r²SCAN response to a field in VASP, 4 runs (98 to 103 atoms): 783 to 1,101 s each on 16 vCPUs (AMD EPYC, Intel Xeon).", "r²SCAN+rVV10 force constants in VASP, 4 runs (98 to 103 atoms): 411 to 746 s each on 16 vCPUs (AMD EPYC, Intel Xeon).", "r²SCAN+rVV10 elastic constants in VASP, with no result: 600 s on 16 vCPUs (Intel Xeon).", "HSE06 levels in VASP, 4 runs (98 to 103 atoms): 91 to 168 s each on 16 vCPUs (AMD EPYC, Intel Xeon).", "r²SCAN optical spectrum in VASP, 4 runs (98 to 103 atoms): 419 to 821 s each on 16 vCPUs (AMD EPYC, Intel Xeon).", "r²SCAN response to a field in VASP (again, by damped steps, as the Born charges had missed their sum rule) (103 atoms): 1,517 s on 16 vCPUs (AMD EPYC).", "r²SCAN+rVV10 elastic constants in VASP, 5 runs (98 to 103 atoms): 544 to 1,048 s each on 16 vCPUs (AMD EPYC).", "melt and quench on the learned potential PET-MAD-S 1.6 (103 atoms): 10,898 s on 4 vCPUs (AMD EPYC)."]}